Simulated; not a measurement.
{"formula": "Ca5Sn2Te2", "space_group": "Cmce", "property": "Mössbauer parameters", "of": {"nucleus": "119Sn"}, "method": {"name": "r²SCAN+rVV10", "program": "dft", "known_error": "In our tests its isomer shifts missed 27 measured ones by 0.12 mm/s on average, and its splittings were typically a quarter off, and too large for tin(II)."}, "notes": ["The parameters are for atoms at rest. Velocities are for the γ ray of 23.87 keV. The splitting has the sign of eQVzz, for the excited level's tabulated quadrupole moment Q of −132 mb (Stone, IAEA, INDC(NDS)-0833, 2021).", "The isomer shift is against CaSnO₃ or SnO₂, from the density at the nucleus by a straight line that is fitted to the measured shifts of 27 sites. How well it ranks similar crystals hasn't been tested.", "Spin–orbit coupling is left out, which can move the gradients at and beside Sn and Te. In our tests it moved some heavy elements' by next to nothing, and Bi's in Bi₂Se₃ by over half.", "The remaining notes are on the crystal's structure and ground state.", "Without spin–orbit coupling, a narrow gap in r²SCAN+rVV10 of a compound of Sb, Te, Hg or Tl can be too wide as well as too narrow."], "values": {"sites": {"Sn": {"isomer_shift_mm_per_s": 1.82, "quadrupole_splitting_mm_per_s": -1.88, "Vzz_1e21_V_per_m2": 22.7, "asymmetry": 0.07, "Vzz_axis": "towards a neighbouring Sn"}}}, "structure": {"cell": {"a": 16.113, "b": 8.214, "c": 8.233}, "sites": [["Ca", "4a", 0, 0, 0], ["Ca", "16g", 0.1347, 0.1693, 0.3333], ["Sn", "8f", 0, 0.1264, 0.6263], ["Te", "8d", 0.2057, 0, 0]], "relaxed_in": "r²SCAN+rVV10", "starting_structure": "a guess, made by putting other elements into another crystal's structure, and relaxing or resizing it with learned potentials"}, "ground_state": {"method": "r²SCAN+rVV10", "program": "dft", "energy_above_hull_meV_per_atom": 0, "magnetic_order": "none"}, "notes_on_the_results": {"notes": ["By Löwdin's projections, Sn's valence shell holds 1.41 s and 3.50 p electrons, of which the p orbital along the axis of Vzz holds 0.90 electrons, and the two across it 1.30 each on average. These counts move charge from anions to cations, so they compare only between sites with like neighbours, and to about 0.03 electron. In our tests such counts followed large changes of a gradient, but not always those of about 10%. In a few test crystals an s electron was worth about +3.6 mm/s of shift, and a p electron −0.4."]}, "run_times": {"this_property": ["r²SCAN+rVV10 single point with electric field gradients (18 atoms, 90 k-points): 13 s on 16 vCPUs (AMD EPYC).", "r²SCAN+rVV10 single point (18 atoms, 90 k-points): 27 s on 16 vCPUs (AMD EPYC).", "Together these used 11 vCPU-minutes."]}}